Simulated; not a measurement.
{"material": "NbS", "structure_type": "space group P-6m2", "space_group": "P-6m2 (187)", "method": "Plane-wave PAW DFT, on a perfect, fully ordered crystal. r²SCAN, PBEsol and RPBE each relaxed it at 0 K within its space group, and searched its primitive cell for a lower electronic or magnetic state. Each keeps its own lattice. The main method is r²SCAN, whose lattice and moments any further method takes, with no such search. Spin–orbit coupling is left out unless it's named. The linearised Boltzmann equation was solved with harmonic phonons and their couplings from density-functional perturbation theory. It leaves out thermal expansion, anharmonicity, defects, and scattering by other electrons or by spins. A mean resistivity is that of the mean conductivity. A mean free path is the Fermi surface's ρλ over the resistivity, unless it's weighted by the current.", "lab_check": "This method missed its lab check. At room temperature the main method differed from the measured phonon-limited resistivities of 10 compounds by a factor of 1.6 on average (7 too low). Studies of one compound can differ by 70%. It differed from 16 less certain values, most of which include defects' resistance, by a factor of 1.9 on average (15 too low).", "conventional_cell_by_method": {"r²SCAN": {"a_A": 3.3018, "c_A": 3.3121}, "PBEsol": {"a_A": 3.2664, "c_A": 3.2846}, "RPBE": {"a_A": 3.3227, "c_A": 3.3355}}, "primitive_cell_in_r²SCAN": {"vectors_A": [[3.3018, 0.0, 0.0], [-1.6509, 2.8594, 0.0], [0.0, 0.0, 3.3121]], "fractional_sites": [["Nb", 0.0, 0.0, 0.0], ["S", 0.3333, 0.6667, 0.5]]}, "by_method": {"r²SCAN": {"resistivity_uohm_cm": {"295 K": {"along a": 23.3, "along c": 12.9, "mean": 18.3}, "373 K": {"along a": 30.4, "along c": 16.9, "mean": 24.0}, "673 K": {"along a": 56.2, "along c": 31.5, "mean": 44.5}}, "at_295_K": {"mean_free_path_nm": {"along a": 4.18, "along c": 4.9}, "current_weighted_mean_free_path_nm": {"along a": 4.45, "along c": 5.15}}, "on_the_0_K_Fermi_surface": {"electron_phonon_coupling": 0.606, "transport_coupling": {"along a": 0.68, "along c": 0.639}, "log_mean_phonon_meV": 23.5, "squared_plasma_energy_eV2": {"along a": 30.2, "along c": 50.8}}}, "PBEsol": {"resistivity_uohm_cm": {"295 K": {"along a": 19.9, "along c": 11.1, "mean": 15.8}, "373 K": {"along a": 26.0, "along c": 14.7, "mean": 20.7}, "673 K": {"along a": 48.4, "along c": 27.5, "mean": 38.7}}, "at_295_K": {"mean_free_path_nm": {"along a": 4.72, "along c": 5.44}, "current_weighted_mean_free_path_nm": {"along a": 5.02, "along c": 5.74}}, "on_the_0_K_Fermi_surface": {"electron_phonon_coupling": 0.556, "transport_coupling": {"along a": 0.614, "along c": 0.589}, "log_mean_phonon_meV": 24.2, "squared_plasma_energy_eV2": {"along a": 31.7, "along c": 53.6}}}, "RPBE": {"resistivity_uohm_cm": {"295 K": {"along a": 25.2, "along c": 14.1, "mean": 19.9}, "373 K": {"along a": 32.8, "along c": 18.4, "mean": 26.0}, "673 K": {"along a": 60.5, "along c": 34.2, "mean": 48.1}}, "at_295_K": {"mean_free_path_nm": {"along a": 3.83, "along c": 4.44}, "current_weighted_mean_free_path_nm": {"along a": 4.06, "along c": 4.67}}, "on_the_0_K_Fermi_surface": {"electron_phonon_coupling": 0.62, "transport_coupling": {"along a": 0.694, "along c": 0.661}, "log_mean_phonon_meV": 22.0, "squared_plasma_energy_eV2": {"along a": 28.7, "along c": 48.5}}}, "r²SCAN with spin–orbit coupling": {"resistivity_uohm_cm": {"295 K": {"along a": 23.4, "along c": 12.9, "mean": 18.4}, "373 K": {"along a": 30.6, "along c": 17.0, "mean": 24.2}, "673 K": {"along a": 56.6, "along c": 31.7, "mean": 44.9}}, "at_295_K": {"mean_free_path_nm": {"along a": 4.16, "along c": 4.87}, "current_weighted_mean_free_path_nm": {"along a": 4.43, "along c": 5.13}}, "on_the_0_K_Fermi_surface": {"electron_phonon_coupling": 0.608, "transport_coupling": {"along a": 0.682, "along c": 0.641}, "log_mean_phonon_meV": 23.5, "squared_plasma_energy_eV2": {"along a": 30.1, "along c": 50.7}}}}, "mean_resistivity_at_295_K": {"range_across_methods_as_percent_of_their_mean": 23.0, "over_copper's_in_the_same_functional": {"r²SCAN": 11.1, "PBEsol": 9.72, "RPBE": 10.7, "r²SCAN with spin–orbit coupling": 11.1}}, "convergence_in_r²SCAN_at_295_K": {"meshes": {"electrons": [20, 20, 16], "phonons": [5, 5, 4], "scattering": [20, 20, 16]}, "compared_with": {"electrons": [28, 28, 24], "phonons": [7, 7, 6], "scattering": [28, 28, 24]}, "largest_change_of_the_resistivity_along_an_axis_percent": -0.1}, "run_times": ["r²SCAN relaxation of the crystal, with a search for lower electronic states, in the DFT code (2 atoms): 38 s on 32 vCPUs (AMD EPYC 9755).", "PBEsol relaxation of the crystal, with a search for lower electronic states, in the DFT code (2 atoms): 20 s on 32 vCPUs (AMD EPYC).", "RPBE relaxation of the crystal, with a search for lower electronic states, in the DFT code (2 atoms): 23 s on 32 vCPUs (AMD EPYC 9755).", "r²SCAN phonons and phonon-limited resistivity, in the DFT code, 2 runs (2 atoms): 77 to 84 s each on one H100.", "PBEsol phonons and phonon-limited resistivity, in the DFT code, 2 runs (2 atoms): 40 to 58 s each on one H100.", "RPBE phonons and phonon-limited resistivity, in the DFT code, 2 runs (2 atoms): 146 to 193 s each on 32 vCPUs (Intel Xeon).", "r²SCAN with spin–orbit coupling phonons and phonon-limited resistivity, in the DFT code (2 atoms): 1,363 s on 32 vCPUs (Intel Xeon).", "r²SCAN phonons and phonon-limited resistivity, in the DFT code (2 atoms): 207 s on 32 vCPUs (Intel Xeon).", "r²SCAN with spin–orbit coupling phonons and phonon-limited resistivity, in the DFT code (2 atoms): 84 s on one H100."]}